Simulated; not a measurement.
{"formula": "FeGe(OH)6", "space_group": "P-1", "property": "relaxed structure and ground state", "method": {"name": "r²SCAN+D4", "program": "dft", "in_general": "The crystal is relaxed with density functional theory in a plane-wave PAW code, using r²SCAN+D4, with spin. That is r²SCAN, a meta-GGA functional, with the D4 correction for dispersion forces. DFT starts from a learned potential's guess (PET-MAD or PET-OMat) where that lies near the starting structure, and from the starting structure too where the guess goes far. A few collinear magnetic orders are tried wherever a moment survives, and the relaxation keeps the starting symmetry unless such an order lowers it. All this is at 0 K, for perfectly ordered crystals, without zero-point energy, spin–orbit coupling or a Hubbard U. D4 adds an attraction between pairs of atoms, whose strength goes by their elements, their numbers of neighbours and their estimated charges, and a term for triples. For many elements the pairs' strength can change abruptly with the number of neighbours, which put steps of up to 40 meV per atom in the energies of their measured crystals as we scaled the cells. Such steps turned up with Be, Na, Mg, K, Ca, Cr, Mn, Fe, Co, Ni, Rb, Sr, Tc, Ru, Pd, In, Sn, Cs, Ba, Eu, Re, Os, Tl and Pb, though seldom with some of them. Smaller ones, of up to about 7 meV per atom, also turned up with some of the other elements, most often Mo and W.", "caveats": ["The real crystal is in P4₂/n, with its H disordered. This is an ordered model of it."]}, "notes": ["The dispersion term of r²SCAN+D4 can change abruptly with an atom's number of neighbours. As we scaled measured crystals' cells, this put steps of up to 39 meV per atom in the energies of some with Fe. We didn't check this crystal or its elements' references for such a step. One could make its cell and energy wrong."], "values": {"volume_Å3_per_atom": 7.45, "density_g_per_cm3": 3.67, "formation_energy_eV_per_atom": -1.295, "band_gap_eV": 1.12, "least_direct_gap_eV": 1.18, "magnetic_order": "ferrimagnetic", "net_spin_moment_μB_per_formula_unit": 2.0, "largest_atomic_spin_moment_μB": 3.47}, "structure": {"cell": {"a": 7.405, "b": 7.496, "c": 7.514, "alpha": 90.16, "beta": 90.35, "gamma": 90.14}, "sites": [["Fe", "1a", 0, 0, 0], ["Fe", "1e", 0.5, 0.5, 0], ["Fe", "1f", 0.5, 0, 0.5], ["Fe", "1g", 0, 0.5, 0.5], ["Ge", "1b", 0, 0, 0.5], ["Ge", "1c", 0, 0.5, 0], ["Ge", "1d", 0.5, 0, 0], ["Ge", "1h", 0.5, 0.5, 0.5], ["O", "2i", 0.0571, 0.4261, 0.7675], ["O", "2i", 0.0728, 0.0735, 0.7308], ["O", "2i", 0.0832, 0.7342, 0.9384], ["O", "2i", 0.0863, 0.7666, 0.5524], ["O", "2i", 0.2331, 0.0647, 0.4187], ["O", "2i", 0.2359, 0.4356, 0.0762], ["O", "2i", 0.2645, 0.0814, 0.0593], ["O", "2i", 0.2668, 0.4217, 0.4296], ["O", "2i", 0.4131, 0.5545, 0.7326], ["O", "2i", 0.4183, 0.9421, 0.7653], ["O", "2i", 0.4299, 0.7687, 0.0718], ["O", "2i", 0.4375, 0.733, 0.4295], ["H", "2i", 0.0646, 0.2941, 0.7593], ["H", "2i", 0.094, 0.7384, 0.8086], ["H", "2i", 0.1993, 0.0348, 0.7416], ["H", "2i", 0.2112, 0.7613, 0.5096], ["H", "2i", 0.2387, 0.0585, 0.2878], ["H", "2i", 0.2402, 0.4394, 0.208], ["H", "2i", 0.2603, 0.2138, 0.057], ["H", "2i", 0.2621, 0.2906, 0.437], ["H", "2i", 0.2886, 0.5106, 0.7358], ["H", "2i", 0.3015, 0.7581, 0.037], ["H", "2i", 0.4059, 0.8121, 0.7604], ["H", "2i", 0.4341, 0.7375, 0.2988]], "relaxed_in": "r²SCAN+D4", "starting_structure": "one from the Crystallography Open Database (Ross et al., American Mineralogist, 1988), to which we added H by geometry", "before_relaxation": {"space_group": "P1", "cell": {"a": 7.488, "b": 7.594, "c": 7.594, "alpha": 90, "beta": 90, "gamma": 90}, "sites": [["Fe", "1a", 0, 0, 0], ["Fe", "1a", 0, 0.5, 0.5], ["Fe", "1a", 0.5, 0, 0.5], ["Fe", "1a", 0.5, 0.5, 0], ["Ge", "1a", 0, 0, 0.5], ["Ge", "1a", 0, 0.5, 0], ["Ge", "1a", 0.5, 0, 0], ["Ge", "1a", 0.5, 0.5, 0.5], ["O", "1a", 0.065, 0.073, 0.268], ["O", "1a", 0.065, 0.427, 0.232], ["O", "1a", 0.083, 0.733, 0.057], ["O", "1a", 0.083, 0.767, 0.443], ["O", "1a", 0.233, 0.063, 0.579], ["O", "1a", 0.233, 0.437, 0.921], ["O", "1a", 0.267, 0.079, 0.937], ["O", "1a", 0.267, 0.421, 0.563], ["O", "1a", 0.417, 0.557, 0.267], ["O", "1a", 0.417, 0.943, 0.233], ["O", "1a", 0.435, 0.732, 0.573], ["O", "1a", 0.435, 0.768, 0.927], ["O", "1a", 0.565, 0.232, 0.073], ["O", "1a", 0.565, 0.268, 0.427], ["O", "1a", 0.583, 0.057, 0.767], ["O", "1a", 0.583, 0.443, 0.733], ["O", "1a", 0.733, 0.579, 0.437], ["O", "1a", 0.733, 0.921, 0.063], ["O", "1a", 0.767, 0.563, 0.079], ["O", "1a", 0.767, 0.937, 0.421], ["O", "1a", 0.917, 0.233, 0.557], ["O", "1a", 0.917, 0.267, 0.943], ["O", "1a", 0.935, 0.573, 0.768], ["O", "1a", 0.935, 0.927, 0.732], ["H", "1a", 0.0227, 0.1965, 0.2717], ["H", "1a", 0.098, 0.7688, 0.3135], ["H", "1a", 0.1963, 0.4359, 0.2196], ["H", "1a", 0.2124, 0.7271, 0.0308], ["H", "1a", 0.216, 0.0491, 0.7075], ["H", "1a", 0.2178, 0.462, 0.7939], ["H", "1a", 0.2824, 0.2997, 0.5176], ["H", "1a", 0.2879, 0.2068, 0.9522], ["H", "1a", 0.2896, 0.9767, 0.2244], ["H", "1a", 0.303, 0.7289, 0.5668], ["H", "1a", 0.4159, 0.6869, 0.2785], ["H", "1a", 0.4747, 0.7769, 0.803], ["H", "1a", 0.5237, 0.2194, 0.1962], ["H", "1a", 0.5886, 0.3134, 0.7201], ["H", "1a", 0.6963, 0.2832, 0.4233], ["H", "1a", 0.7091, 0.021, 0.7825], ["H", "1a", 0.7216, 0.7069, 0.4594], ["H", "1a", 0.726, 0.7974, 0.0222], ["H", "1a", 0.7762, 0.9521, 0.2918], ["H", "1a", 0.7836, 0.5463, 0.2072], ["H", "1a", 0.7914, 0.2798, 0.9815], ["H", "1a", 0.8034, 0.5682, 0.7798], ["H", "1a", 0.9015, 0.2142, 0.6851], ["H", "1a", 0.9726, 0.8023, 0.7243]]}}, "notes_on_the_results": {"notes": ["Relaxed FeGe(OH)₆: space group P-1, 56 atoms in the primitive cell, 7.45 Å³ per atom, 3.67 g/cm³", "The crystal began in space group P1 with 56 atoms in the primitive cell, and ended within 0.03 Å of this higher symmetry.", "Neighbours: Fe1, Fe2, Fe3 and Fe4 have 6 O at 2.10 to 2.17 Å [FeO₆ octahedron, angles 84 to 96°]. Ge1, Ge2, Ge3 and Ge4 have 6 O at 1.88 to 1.92 Å [GeO₆ octahedron]. O1, O2, O3, O4, O5, O6, O7, O8, O9, O10, O11 and O12 have 1 H at 0.98 to 0.99 Å, 1 Ge at 1.88 to 1.92 Å and 1 Fe at 2.10 to 2.17 Å (Ge–O–Fe 134 to 139°). H1, H5, H6, H7, H8 and H12 have 1 O at 0.98 to 0.99 Å, and face 1 O at 1.67 to 1.74 Å (O–H···O 171 to 176°). H2, H3, H4, H9, H10 and H11 have 1 O at 0.98 to 0.99 Å, and face 1 O at 1.77 to 1.94 Å (O–H···O 171 to 176°). The shortest Fe–Ge distance is 3.70 Å.", "DFT ends in this structure both from the starting structure and from a learned potential's guess.", "Formation energy: −1.295 eV per atom, from ferromagnetic bcc Fe (space group Im-3m), Ge (space group Fd-3m), O₂ molecules and H₂ molecules.", "Magnetism: undecided, since the lowest states are too close to rank with confidence. One has opposed spins and no net moment, and the results here are for another, which is ferrimagnetic, with a net moment of 2.00 μB per formula unit (μ₀M = 0.224 T). Spins are opposed in all of the Fe1–Fe3 pairs at 5.26 Å and in none of the Fe2–Fe4 pairs at 5.26 Å. The moments within atomic spheres, whose radii are about 0.4 of each atom's shortest bond and so grow with it, are Fe4 3.47, Fe1 −3.44, Fe2 3.45, Fe3 3.46 μB.", "This is the lowest state found from 34 collinear starts. On the structure relaxed from parallel spins, rougher runs with fewer k-points give the states these energies in meV per Fe, by the share of pairs that are opposed: this order (none of Fe2–Fe4 at 5.26 Å, all of Fe1–Fe3 at 5.26 Å, none of Fe3–Fe4 at 5.26 Å and none at 5.28 Å), −0.5; half of Fe2–Fe4 at 5.26 Å, half of Fe1–Fe3 at 5.26 Å, none of Fe3–Fe4 at 5.26 Å and none at 5.28 Å, −0.3; all of Fe2–Fe4 at 5.26 Å, none of Fe1–Fe3 at 5.26 Å, none of Fe3–Fe4 at 5.26 Å and all at 5.28 Å, −0.3; parallel, 0. With each relaxed and with the full k-points, this state lies 0.5 meV per Fe below parallel spins. In the rougher runs, an opposed order at +0.4 meV per Fe has a gap in r²SCAN+D4 that is 0.15 eV wider than parallel spins'. The list leaves out further states, from −0.3 up.", "Band gap (r²SCAN+D4): 1.12 eV, from the top of the valence bands at the zone-boundary point k = (0, 0.5, 0) in the minority spin to the bottom of the conduction bands at the zone-boundary point k = (0, 0.5, 0) in the other. The least direct gap within one spin is 1.18 eV, at Γ. Here k is in the reciprocal axes of the conventional cell."]}, "run_times": {"this_calculation": ["The learned potential PET-OMat, first guess at the structure, which DFT may not use (56 atoms): 25 s on 4 vCPUs (AMD EPYC).", "r²SCAN+D4 single point, 42 runs: from 11 s (56 atoms, 36 k-points, light settings) to 10 min (112 atoms, 60 k-points, spin-polarised) on 16 vCPUs, summing to 60 min.", "r²SCAN+D4 relaxation, 9 runs (spin-polarised): from 85 s (112 atoms, 12 k-points, 5 steps) to 16 min (112 atoms, 60 k-points, 2 steps) on 16 vCPUs, summing to 60 min.", "r²SCAN+D4 single point with band energies, 2 runs (56 atoms, 120 k-points, spin-polarised): 2.1 min (bands at 22 k-points) and 4.2 min (bands at 71 k-points) on 16 vCPUs.", "Together these used 34 vCPU-hours."]}}